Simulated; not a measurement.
{"formula": "LaP5", "space_group": "P2_1/m", "property": "quasiparticle band gap", "method": {"name": "G₀W₀ from r²SCAN, without phonons or spin–orbit coupling, but for the values that name the coupling", "program": "dft", "known_error": "In our tests on 44 semiconductors without heavy atoms, none an oxide, G₀W₀ from r²SCAN missed the measured band gap by 0.15 eV on average, and was more often too wide."}, "notes": ["For the gap with spin–orbit coupling, each band edge is moved as the coupling moves it in r²SCAN.", "The DFT code gives the quasiparticle levels, and our own scripts extrapolate them in plane waves and k-points and interpolate them onto a denser mesh of k-points.", "Coordinates of k are in the reciprocal axes of the conventional cell."], "structure": {"cell": {"a": 5.575, "b": 9.707, "c": 10.023, "beta": 104.26}, "sites": [["La", "2e", 0.1183, 0.25, 0.473], ["La", "2e", 0.1465, 0.25, 0.9951], ["P", "2e", 0.5623, 0.25, 0.344], ["P", "2e", 0.588, 0.25, 0.8557], ["P", "4f", 0.0848, 0.5337, 0.842], ["P", "4f", 0.1293, 0.5409, 0.361], ["P", "4f", 0.444, 0.5846, 0.8089], ["P", "4f", 0.4719, 0.5933, 0.3095]], "relaxed_in": "r²SCAN", "starting_structure": "a calculated one from the Materials Project"}, "values": {"band_gap_eV": 0.61, "gap_type": "indirect", "valence_top_at": "Γ", "conduction_bottom_at": "zone-boundary point k = (0.5, 0, 0)", "least_direct_gap_eV": 0.76, "least_direct_gap_at": "Γ", "numerical_error_eV": 0.05, "quasiparticle_weight_at_valence_top": 0.75, "quasiparticle_weight_at_conduction_bottom": 0.76, "gap_between_the_same_states_in_r²SCAN_eV": 0.33, "gap_between_the_same_states_with_bare_exchange_eV": 4.3, "band_gap_with_spin_orbit_eV": 0.61, "least_direct_gap_with_spin_orbit_eV": 0.76}, "ground_state": {"method": "r²SCAN", "program": "dft", "energy_above_hull_meV_per_atom": 0, "band_gap_eV": 0.31, "magnetic_order": "none"}, "notes_on_the_results": {"notes": ["In r²SCAN the conduction-band bottom lies elsewhere, at Γ. G₀W₀ puts the band there 0.15 eV above its own bottom.", "On 16 k-points, with the screening and the empty bands cut off at 100 eV, G₀W₀'s gap is an unconverged 0.55 eV. Extrapolating the mesh, from 8 and 16 points, changes that by 0.00 eV. Extrapolating the basis, by runs with harder PAW files and cutoffs of up to 260 eV on a coarser mesh, and by a remainder that is fitted to higher cutoffs in small cells, changes it by +0.05 eV. The numerical error is about ±0.05 eV, mostly from the basis.", "Spin–orbit coupling changes r²SCAN's gap by under 0.02 eV."]}, "run_times": {"this_property": ["G₀W₀@r²SCAN quasiparticle energies with their ground state, 3 runs (24 atoms): from 92 s (2 k-points, 2,602 bands, 165 eV screening cutoff) to 3.1 min (16 k-points, 1,266 bands, 100 eV screening cutoff) on 16 vCPUs (Intel Xeon), summing to 6.2 min.", "G₀W₀@r²SCAN quasiparticle energies with their ground state, 2 runs (24 atoms, 2 k-points): 48 s (1,356 bands, 105 eV screening cutoff) and 73 s (1,266 bands, 100 eV screening cutoff) on 4 vCPUs (Intel Xeon).", "G₀W₀@r²SCAN quasiparticle energies with their ground state (24 atoms, 2 k-points, 5,077 bands, 260 eV screening cutoff): 4.7 min on 60 vCPUs (Intel Xeon).", "r²SCAN single point with band energies, 2 runs (24 atoms, 54 k-points): 7 s (bands at 1 k-point) and 16 s (bands at 3 k-points) on 16 vCPUs.", "r²SCAN+SOC single point with band energies (24 atoms, 36 k-points, with a search for the band edges over many further k-points): 45 s on 16 vCPUs (Intel Xeon).", "Together these used 6.8 vCPU-hours."]}}